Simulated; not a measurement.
{"formula": "SnGeI4", "space_group": "P2/m", "property": "refractive index and optical absorption", "method": {"name": "r²SCAN+rVV10 by independent particles, moved to HSE06's gap, without excitons, local fields, phonons or spin–orbit coupling", "program": "dft", "known_error": "In our tests on 54 crystals with direct gaps over 1.2 eV, it missed the refractive index measured below the gap by 3% on average, while Abbe numbers were about a quarter too high, and absorption near the edge was often only half the measured."}, "notes": ["Local fields would lower the index and the absorption most for light polarised perpendicular to its layers. In our tests on four layered semiconductors, that index less the one within the layers was 0.2 to 0.6 too high, so a large birefringence may be half the real one, and a small one many times too small or of the wrong sign. If p, d or f levels of I form a band edge, spin–orbit coupling mixes them, which can brighten a weak or forbidden transition, though not one that parity forbids, and can shrink the spread between polarisations.", "The onsets share the error of HSE06's gap. In our tests on 31 oxides and halides of Zn, Cd, Ga, In, Ge, Sn or Sb, HSE06's gap was nearly always narrower than the measured one, by 0.55 eV on average.", "Coordinates of k are in the reciprocal axes of the conventional cell.", "The remaining notes are on the crystal's structure and ground state.", "The gap of a halide in r²SCAN+rVV10 is typically 25 to 35% too narrow, by our tests.", "With spin–orbit coupling a gap in r²SCAN+rVV10 is usually too narrow, so it needn't be nearer the real one than the gap without."], "caution": "Some of these results are doubtful; see the notes after them.", "values": {"refractive_index_at_long_wavelengths": 2.71, "electronic_permittivity": 7.35, "refractive_index_at_589_nm": 3.03, "refractive_index_at_589_nm_by_polarisation": {"along a": 2.92, "along b": 3.08, "along c": 3.1}, "birefringence_at_long_wavelengths": 0.111, "birefringence_at_589_nm": 0.181, "abbe_number": null, "onset_of_direct_absorption_at_1_per_μm_eV": 2.63, "onset_above_band_gap_eV": 0.29, "onset_of_direct_absorption_at_10_per_μm_eV": 2.98, "direct_absorption_at_589_nm_per_μm": 0, "efficiency_of_an_ideal_solar_cell_0.5_μm_thick_by_direct_absorption_percent": 10.1}, "structure": {"cell": {"a": 6.951, "b": 4.331, "c": 7.587, "beta": 89.6}, "sites": [["Sn", "1a", 0, 0, 0], ["Ge", "1f", 0, 0.5, 0.5], ["I", "2m", 0.2524, 0, 0.6521], ["I", "2n", 0.2653, 0.5, 0.1817]], "relaxed_in": "r²SCAN+rVV10", "starting_structure": "a calculated one from the Alexandria database"}, "ground_state": {"method": "r²SCAN+rVV10", "program": "dft", "energy_above_hull_meV_per_atom": 7, "magnetic_order": "none"}, "notes_on_the_results": {"notes": ["Every transition is moved up by 0.39 eV, which makes the least direct gap 2.43 eV, as in HSE06. The band gap in HSE06 is 2.34 eV, and without phonons nothing is absorbed between the two.", "The transition across r²SCAN+rVV10's least direct gap, at the zone-boundary point k = (0.5, 0, 0), is weak: its Kane energy 2|p|²/m is 0.75 eV, as a mean over polarisations. The first transition at that point whose mean Kane energy is 1 eV or more lies 0.54 eV higher.", "Some polarisation reaches 1 per μm at 2.48 eV, and at 2.73 eV all of them do, a spread of 0.25 eV. The first polarisation lies along a and the last along b, 90° apart.", "Up to 9 eV, the mean ε₂, smoothed by 0.1 eV, has peaks of 16 at 4.5 eV and 5.2 at 8.6 eV.", "The mean index rises by 0.3648 from 656 to 486 nm, for an Abbe number of 5.6, which doesn't count, since the crystal absorbs at or near those wavelengths.", "Sunlight (AM1.5G) offers 8.3 mA/cm² above the band gap of 2.34 eV, of which a film 500 nm thick on a mirror, with no reflection at its front, absorbs 5.4 by direct transitions. With only the radiative loss of a perfect absorber with that gap, a film's efficiency would be 10.1%.", "Spin–orbit coupling, which is left out, narrows the least direct gap by 0.18 eV, and may move the onsets by as much."]}, "run_times": {"this_property": ["HSE06 single point with band energies (6 atoms, 48 k-points, bands at 9 k-points): 25 s on 16 vCPUs (Intel Xeon).", "r²SCAN+rVV10 single point with independent-particle optics (6 atoms, 72 k-points, 36-point k-mesh for the optics, 87 bands, k·p interpolation between the k-points): 51 s on 4 vCPUs (Intel Xeon).", "r²SCAN+rVV10 single point with independent-particle optics (6 atoms, 72 k-points, 1 k-point for the optics, 14 empty bands): 29 s on 4 vCPUs (Intel Xeon).", "Together these used 12 vCPU-minutes."]}}